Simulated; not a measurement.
{"formula": "Ge4SeS3", "space_group": "P-1", "property": "a dopant's or impurity's charge states, levels and formation energy", "of": {"defect": "F on S's site", "site": ["S", "2i", 0.2077, 0.6946, 0.1495]}, "series": ["Guests on S's site in Ge4SeS3 (P-1)", "F on S's site in different crystals"], "results": {"r²SCAN+rVV10": {"method": {"name": "r²SCAN+rVV10 supercell at one k-point, searched from several starting structures in PBEsol, corrected for its size, and set against HSE06's band edges, with the energies of the states that are stable or nearly so from a larger supercell of 144 atoms at four k-points", "program": "VASP 6.6.1 for the supercells and the alignment of the band edges, and our DFT code for the host's permittivities, gap in HSE06 and competing phases, with our own scripts for the search, the relaxations and the size correction", "known_error": "As it's run here, 16 levels of single donors were 0.12 eV from measured ones on average, or 39% of their mean depth. It gave no value for 4 more, which may be the harder ones. The tests of the method as it's run here weren't blind: the calculation, and our rules for which values count, were refined after results on those cases had been seen, though nothing was fitted to them. With earlier builds and no larger supercell, a blind test missed our pass mark on 20 donors, whose depths were 0.15 eV from measured ones on average (75% of the mean depth). Formation energies were checked only for 8 interstitial 3d metals in Si, and were 0.43 eV (16%) from measured ones on average, and mostly too low.", "formation_energies": "They are VASP's, all raised by 0.08 eV, which is our DFT code's difference from it on single points at a charge of +1, each with its own elements. That is because VASP's PAW files here are lighter."}, "values": {"host_band_gap_in_HSE06_eV": 1.62, "stable_charges": [1, -1], "transition_levels": [{"charges": "+1/-1", "above_valence_band_eV": 0.91, "below_conduction_band_eV": 0.71}], "formation_energy_with_fermi_level_at_valence_band_top_eV": {"+1": 0.63, "0": 1.67, "-1": 2.44}, "formation_energy_with_fermi_level_in_mid_gap_eV": 1.44, "growth_for_these_energies": {"favours_the_defect": "most", "chemical_potentials_from_elements_at_0_K_eV": {"F": -3.34, "S": -0.6}, "in_equilibrium_with": ["the phases into which the crystal would decompose, in its place", "elemental Ge", "solid GeS₂ from the Materials Project", "solid Ge₃F₈ from the Materials Project"]}, "capture_of_a_carrier": {"check_of_the_relaxation_energy": {"method": "r²SCAN+rVV10 in VASP, on its own structures, corrected for each cell's size", "in_144_atoms_with_four_k_points_eV": 0.21}, "charge_before": 0, "captures": "electron", "zero_phonon_line_eV": 0.84, "mean_phonon_energy_meV": 22, "huang_rhys_factor": 9.7, "classical_barrier_to_nonradiative_capture_eV": 0.45, "emission_peak_if_radiative_eV": 0.63}}, "bader_charges": {"method": "Bader's partition of r²SCAN+rVV10's density in our DFT code, on VASP's structures and spins, in units of e. They are usually much smaller than formal charges.", "by_the_cell's_charge": {"+1": {"guest": -0.77, "atom_that_it_replaces": -0.86, "nearest_neighbours": [{"element": "Ge", "count": 2, "mean_charge": 1.01, "in_the_perfect_crystal": 0.83}]}, "−1": {"guest": -0.79, "atom_that_it_replaces": -0.86, "nearest_neighbours": [{"element": "Ge", "count": 1, "mean_charge": 1.01, "in_the_perfect_crystal": 0.81}]}}}, "second_code": {"method": "Our DFT code repeated the stable states in r²SCAN+rVV10 as single points on VASP's structures and spins, with its own PAW files and its own energies of the elements. It then searched each for a lower electronic state, with the spin free and the atoms held. The structures, the band edges, any change in a larger supercell and any hydrogen-like estimate are taken from the first calculation, so those aren't checked.", "levels_above_valence_band": {"(+1/−1)": {"VASP_eV": 0.91, "dft_eV": 0.91, "difference_as_percent_of_the_gap": 0.1}}, "formation_energy_from_the_elements_in_mid_gap": {"VASP_eV": -1.39, "dft_eV": -1.31, "difference_as_percent": 5.8}, "search_by_charge": {"+1": "It found no state more than 0.05 eV lower.", "−1": "It found no state more than 0.05 eV lower."}}}, "HSE06": {"method": {"name": "HSE06 supercell at one k-point, with the atoms relaxed from where r²SCAN+rVV10 left them after a search in PBEsol, and corrected for its size, with r²SCAN+rVV10's changes of energy in a larger supercell of 144 atoms at four k-points", "program": "Our DFT code, after the semilocal runs in VASP 6.6.1, with our own scripts for the search, the relaxations and the size correction", "known_error": "As it's run here, 19 levels of single donors were 0.10 eV from measured ones on average, or 32% of their mean depth. It gave no value for 1 more, which may be the harder ones. The tests of the method as it's run here weren't blind: the calculation, and our rules for which values count, were refined after results on those cases had been seen, though nothing was fitted to them. With an earlier build of VASP, no larger supercell and the atoms held, a blind test missed our pass mark on 20 donors, whose depths were 0.13 eV from measured ones on average (59% of the mean depth)."}, "values": {"host_band_gap_eV": 1.64, "stable_charges": [1, -1], "transition_levels": [{"charges": "+1/-1", "above_valence_band_eV": 1.02, "below_conduction_band_eV": 0.62}]}}, "DD-RSH-CAM": {"method": {"name": "DD-RSH-CAM supercell at one k-point, with the atoms relaxed from where r²SCAN+rVV10 left them after a search in PBEsol, and corrected for its size, with r²SCAN+rVV10's changes of energy in a larger supercell of 144 atoms at four k-points", "program": "Our DFT code, after the semilocal runs in VASP 6.6.1, with our own scripts for the search, the relaxations and the size correction", "known_error": "As it's run here, 20 levels of single donors were 0.15 eV from measured ones on average, or 50% of their mean depth, and mostly too deep. The tests of the method as it's run here weren't blind: the calculation, and our rules for which values count, were refined after results on those cases had been seen, though nothing was fitted to them. With an earlier build of VASP, no larger supercell and the atoms held, a blind test missed our pass mark on 17 donors, whose depths were 0.19 eV from measured ones on average (79% of the mean depth)."}, "values": {"host_band_gap_eV": 1.57, "stable_charges": [1, -1], "transition_levels": [{"charges": "+1/-1", "above_valence_band_eV": 0.97, "below_conduction_band_eV": 0.6}]}}}, "formation_energy_from_the_elements_in_mid_gap": {"about": "The guest comes from its element at 0 K, and any atom that it replaces returns to its own, so no compound limits their chemical potentials. The Fermi level is in the middle of HSE06's gap, and each method has its own lowest charge there. The elements have r²SCAN's structures and magnetic orders in each method, but for weak moments and moves worth under 0.05 eV, and any change that r²SCAN found in a larger supercell is added in each. Unless it's noted otherwise, the r²SCAN and rev-vdW-DF2 values are VASP's, shifted by our DFT code's difference from it on single points in r²SCAN. The HSE06 value comes from the same code and supercells as its levels, with no dispersion forces. The rev-vdW-DF2 value comes from single points in VASP on r²SCAN's structures and spins, at each charge within 0.5 eV of the lowest in r²SCAN. HSE06's and rev-vdW-DF2's formation energies haven't been checked against measurements.", "r²SCAN+rVV10": {"program": "VASP, shifted towards our DFT code", "charge": 1, "energy_eV": -1.31}, "HSE06": {"program": "our DFT code", "charge": 1, "energy_eV": -1.36, "by_charge_with_fermi_level_at_valence_band_top_eV": {"+1": -2.18, "−1": -0.15}}, "rev-vdW-DF2": {"program": "VASP, shifted towards our DFT code", "charge": 1, "energy_eV": -1.42}, "agreement": {"on_the_sign": "they agree", "spread_eV": 0.11, "spread_as_percent_of_the_mean_size": 8}}, "explaining_quantities": {"about": "These are for the first supercell, and the charges that came out stable, except those whose energy is only an estimate. Each functional relaxes from the last one's structure, and stops once it's predicted to gain under 8 meV more (16 in r²SCAN, after its first step), so distances may be a few hundredths of an Å off its own minimum, or still the last one's. One k-point can split bonds that should be equal, by as much as 6% for a soft centre in a narrow gap, and so a splitting of that size doesn't show a real distortion. A guest's move off its site may be false too. Orbitals are Kohn–Sham ones at the supercell's one k-point, which misses the band edges, and count from that functional's own valence-band top with no correction for the cell's charge, so they aren't transition levels. The nearest atoms needn't all be bonded.", "host_band_edges_on_r²SCAN+rVV10's_structure_with_the_mean_potentials_aligned": {"r²SCAN+rVV10": {"valence_band_top_eV": 0.0, "conduction_band_bottom_eV": 1.24}, "HSE06": {"valence_band_top_eV": -0.19, "conduction_band_bottom_eV": 1.43}}, "host_static_permittivity_in_r²SCAN_principal_values": [16.8, 17.2, 20.9], "r²SCAN+rVV10": {"moments_and_shares": "within VASP's atomic spheres", "nearest_atoms_of_the_replaced_atom_Å": {"Ge": [2.44, 2.44, 2.44]}, "by_charge": {"+1": {"nearest_atoms_Å": {"Ge": [2.03, 2.14], "S": [3.2]}, "guest_off_its_site_Å": 0.54, "largest_move_of_a_host_atom_Å": 0.88, "the_cell's_moment_μB": 0, "highest_filled_orbital": {"eV": -0.25, "percent_on_the_guest": 0}, "lowest_empty_orbital": {"eV": 1.3, "percent_on_the_guest": 1}}, "-1": {"nearest_atoms_Å": {"Ge": [1.87, 2.68, 2.93]}, "guest_off_its_site_Å": 1.01, "largest_move_of_a_host_atom_Å": 0.82, "the_cell's_moment_μB": 0, "highest_filled_orbital": {"percent_on_the_guest": 1}, "lowest_empty_orbital": {"eV": 1.38, "percent_on_the_guest": 0}}}}, "HSE06": {"moments_and_shares": "Hirshfeld's and Voronoi's, in our DFT code", "nearest_atoms_of_the_replaced_atom_Å": {"Ge": [2.43, 2.44, 2.44]}, "by_charge": {"+1": {"nearest_atoms_Å": {"Ge": [2.03, 2.14], "S": [3.19]}, "largest_move_of_a_host_atom_Å": 0.89, "the_cell's_moment_μB": 0, "highest_filled_orbital": {"percent_on_the_guest": 0}, "lowest_empty_orbital": {"eV": 1.71, "percent_on_the_guest": 2}}, "-1": {"nearest_atoms_Å": {"Ge": [1.84, 2.7], "S": [2.95]}, "guest_off_its_site_Å": 1.04, "largest_move_of_a_host_atom_Å": 0.83, "the_cell's_moment_μB": 0, "highest_filled_orbital": {"eV": 0.43, "percent_on_the_guest": 1}, "lowest_empty_orbital": {"eV": 1.77, "percent_on_the_guest": 0}}}}, "DD-RSH-CAM": {"moments_and_shares": "Hirshfeld's and Voronoi's, in our DFT code", "nearest_atoms_of_the_replaced_atom_Å": {"Ge": [2.44, 2.44, 2.44]}, "by_charge": {"+1": {"nearest_atoms_Å": {"Ge": [1.99, 2.12], "S": [3.17]}, "guest_off_its_site_Å": 0.64, "largest_move_of_a_host_atom_Å": 0.9, "the_cell's_moment_μB": 0, "highest_filled_orbital": {"percent_on_the_guest": 0}, "lowest_empty_orbital": {"eV": 1.67, "percent_on_the_guest": 2}}, "-1": {"nearest_atoms_Å": {"Ge": [1.81, 2.71], "S": [2.93]}, "guest_off_its_site_Å": 1.04, "largest_move_of_a_host_atom_Å": 0.82, "the_cell's_moment_μB": 0, "highest_filled_orbital": {"eV": 0.41, "percent_on_the_guest": 1}, "lowest_empty_orbital": {"eV": 1.72, "percent_on_the_guest": 0}}}}}, "structure": {"host": {"relaxed_in": "r²SCAN+rVV10", "relaxed_by": "our DFT code", "cell": {"a": 5.773, "b": 5.773, "c": 11.269, "alpha": 101.96, "beta": 101.63, "gamma": 101.46}, "sites": [["Ge", "2i", 0.1141, 0.2519, 0.1172], ["Ge", "2i", 0.2436, 0.6238, 0.6297], ["Ge", "2i", 0.2426, 0.8629, 0.371], ["Ge", "2i", 0.3783, 0.2491, 0.8775], ["Se", "2i", 0.299, 0.2985, 0.3499], ["S", "2i", 0.1939, 0.2135, 0.657], ["S", "2i", 0.2077, 0.6946, 0.1495], ["S", "2i", 0.2966, 0.8087, 0.8512]], "starting_structure": "an ordered model of a disordered alloy, made by putting other elements into a structure from the Materials Project or the Crystallography Open Database and relaxing it with the learned potential PET-OMat"}, "defect_in_r²SCAN+rVV10": {"supercell_vectors_Å": [[2.353, -11.303, 0.0], [-11.546, -0.059, -0.001], [-3.515, 2.827, -10.665]], "the_16_nearest_atoms_from_the_guest_by_charge_Å": {"+1": [["Ge", 1.92, 0.62, -0.28], ["Ge", -0.31, -2.09, -0.31], ["S", 2.43, 0.28, 2.06], ["Se", 0.11, -2.38, 2.16], ["S", 1.76, 3.05, 0.03], ["Ge", -1.25, 0.88, 3.19], ["Ge", -1.72, 1.37, -2.79], ["Ge", 1.73, -1.43, -2.87], ["S", 0.64, 1.79, -3.11], ["S", -1.64, -1.04, -3.13], ["S", -2.71, -2.49, 0.02], ["Ge", -3.83, 0.73, -0.23], ["Ge", -1.64, 3.53, -0.3], ["S", 3.04, -2.56, 0.03], ["S", -3.34, 0.3, 2.16], ["Se", -1.13, 3.22, 2.21]], "-1": [["Ge", 0.48, -1.8, -0.05], ["Ge", 2.31, 1.07, 0.84], ["Ge", -2.73, 1.02, 0.22], ["S", -0.77, -0.7, -2.76], ["Ge", -0.81, 1.7, -2.31], ["S", -1.81, -2.36, 0.49], ["Ge", 0.48, 1.14, 2.92], ["S", -1.95, 0.59, 2.49], ["Se", 1.11, -1.97, 2.52], ["Ge", 2.66, -1.08, -2.29], ["S", 1.58, 2.12, -2.59], ["Ge", -1.98, -1.77, 2.85], ["Ge", -0.53, 3.87, 0.33], ["Ge", -3.14, -1.07, -2.42], ["S", 2.77, 3.48, 0.69], ["S", -2.92, 3.44, 0.6]]}}}, "notes": {"on all the methods": ["Charges from +1 to −1 were calculated, in a supercell of 64 atoms whose images lie 11.5 Å apart. There, at one mean-value k-point, away from Γ, VASP relaxed 79 defect structures with PBEsol, and then, with r²SCAN+rVV10, the best at each charge that the defect held. A relaxation stops, often at its first step in the second functional, once it is predicted to gain under 4 meV more in the first or 8 meV in the second (16 after its first step), and that gain is counted. One that runs out of steps may have up to 50 meV left. The size correction (after Kumagai and Oba) uses a static permittivity of 17 to 21 by axis. Of the structures in PBEsol, 36 began from random distortions on the reported site, at charges of +1, 0 and −1, and one of these came to no usable end. Where PBEsol left other forms near the best there, the lowest few were relaxed in r²SCAN+rVV10 too. Last, three in PBEsol began from the best structure of a nearby charge. That stage found no clearly lower state that is counted. Since the first supercell's size can decide between close structures, three more of them, at a charge of +1, were relaxed in r²SCAN+rVV10 in a larger one too. No clearly lower state came of that. Each of three sites of S had its own search through the charges. The numbers here are for the site S2, on which the defect costs least in r²SCAN+rVV10, to within 0.05 eV, at a charge of −1.", "The levels on the other sites are only for information, and are from r²SCAN+rVV10's energies in the first supercell, counted from HSE06's valence-band top. On S1 it costs 0.05 eV less in mid-gap, and has (+1/−1) at 1.00 eV. On S3 it costs 0.03 eV less in mid-gap, and has (+1/−1) at 0.98 eV.", "Only the nearest neighbours are listed, so longer bonds may be left out.", "An element's sites are numbered in the order in which the structure lists them.", "Every value leaves out spin–orbit coupling, which in r²SCAN+rVV10 hardly changes the host's gap.", "The host was relaxed with its symmetry kept. On a coarser k-mesh that both codes took, VASP's gap with the supercell's PAW files differs from our DFT code's in HSE06 by +0.005 eV (+0.3%), and in DD-RSH-CAM by +0.045 eV (+2.9%). The conduction-band bottom is set by our DFT code's gap, so depths below it from VASP's cells would change by as much against VASP's own.", "DD-RSH-CAM's share of exact exchange comes from the electronic permittivity in r²SCAN, and wasn't made self-consistent. Fitted to the screening in the random-phase approximation on r²SCAN's bands, its inverse range is 1.26 Å⁻¹.", "The search can still miss a lower structure. In 91 settled defects of a random sample, twelve further random starting structures at each charge that they held lowered the least energy at some Fermi level by over 0.1 eV in 11, in r²SCAN's first supercell. The median of those falls was 0.4 eV (17% of the gap), and the largest 1.9 eV. Counting unstable charges too, 27 of 424 states fell by over 0.1 eV. This record's values include no such further random structures.", "To scale any error here, 0.1 eV is 6.2% of this crystal's gap in HSE06. The tests and other runs of ours that the methods' notes cite mostly used earlier builds of the programs."], "on r²SCAN+rVV10": ["Aligned by the mean electrostatic potential, HSE06's valence-band top lies 0.19 eV below r²SCAN+rVV10's, and its conduction-band bottom 0.19 eV above r²SCAN+rVV10's, whose gap is 1.24 eV with the supercell's settings. Unless it is said below, a deep level stays put while those edges move, so its depth changes by that edge's shift.", "With r²SCAN+rVV10, VASP also relaxed the states that are stable or nearly so in a larger supercell, of 144 atoms whose images lie 15.3 Å apart, and corrected them likewise. That changed their energies by 0.00 eV at +1, +0.06 eV at 0 and +0.08 eV at −1. In that cell they and the perfect crystal were last relaxed with four k-points in place of one, which by itself changed their energies by up to 0.03 eV. The results include those changes, while the structures and the relaxation that follows a capture are the first cell's. Any other charge takes the change of the nearest one that was repeated. Counting from the valence-band top, the first cell alone gave (+1/−1) at 0.87 eV.", "The level (+1/−1) takes more than one electron at once (negative U), and there the charge 0 lies 0.13 eV higher.", "At a charge of +1, it has 2 Ge at 2.03 to 2.14 Å, where S had 3 Ge at 2.44 Å (of which 1 Ge is now 3.54 Å away), and lies 0.5 Å off the site, and one Ge atom has moved 0.9 Å away from the defect's site. At a charge of −1, it has 1 Ge at 1.87 Å, where S had 3 Ge at 2.44 Å (of which 2 Ge are now 2.68 to 3.17 Å away), and lies 1.0 Å off the site, and one Ge atom has moved 0.8 Å towards the defect's site.", "These energies put the crystal 27 meV per atom above its competing phases of other formulas, which is within the functional's error, so it is taken as level with them, which narrows the chemical potentials' range or fixes them.", "At a charge of 0 the defect can capture an electron from the conduction-band bottom, which frees 0.84 eV. The atoms then move, by 3.2 amu^½ Å in mass-weighted distance, and give 0.22 eV to phonons, so the emission peaks at 0.63 eV. Of that relaxation, 0.06 eV is the correction for the cell's size, mostly for the ions' polarisation beyond it. The motion and its forces are only those within the cell. By the forces that set off that motion, the phonons' mean energy is 22 meV, and so the Huang–Rhys factor is 9.7. That makes the band 0.16 eV wide at half its height in the cold, and 0.26 eV at 300 K. The two states' parabolas cross 0.45 eV up, which is the classical barrier to capture without light. Any error in HSE06's gap passes into these energies. This capture is at the level (0/−1), 0.77 eV above the valence-band top and 0.84 eV below the conduction-band bottom. That isn't among the levels above, since the state at a charge of 0 misses being stable by 0.13 eV where it comes nearest. In that state, with one unpaired electron and 62% of the atoms' spin on two Ge, it has 1 Ge at 1.86 Å, where S had 3 Ge at 2.44 Å (of which 2 Ge are now 2.76 to 2.99 Å away), and lies 1.0 Å off the site, and one Ge atom has moved 0.7 Å towards the defect's site. Stiff modes rule the phonons' mean energy, so the Huang–Rhys factor is a lower bound. In our tests of an earlier version of this method in GaN, emission peaks were 0.15 to 0.9 eV too low, or 4 to 26% of its gap.", "F₂ is taken as no richer than at 1000 K and 1 bar, and all else is at 0 K.", "The chemical potentials rest on energies at 0 K in r²SCAN+rVV10, by our DFT code, of the elements, the host and any competing phases, each relaxed within its symmetry and searched for lower magnetic states in small cells. Those phases were picked from lists of known and predicted crystals by earlier calculations and learned potentials' estimates, so one may have been missed. Unmeasured cells that seem to be only the host with a little of the guest weren't counted."], "on HSE06": ["Our DFT code then relaxed the perfect cell and three of the defect's structures in HSE06, on the same lattice but without dispersion forces. The perfect cell's atoms moved by up to 0.02 Å, which gained 0.02 eV, and the defect's structures were given the same moves beforehand. The valence-band top and the gap of 1.64 eV are HSE06's by our DFT code for the crystal's own cell, whose atoms were relaxed likewise, but on a k-mesh and with its symmetry kept. That widened the gap by 0.02 eV.", "At each structure's end our DFT code searched for a lower electronic state, with the net spin free. The atoms were held in that search, so it can miss a state that is lower only once they have moved. For the states that count it found none more than 0.03 eV lower.", "With r²SCAN+rVV10, VASP also relaxed the states that are stable or nearly so in a larger supercell, of 144 atoms whose images lie 15.3 Å apart, and corrected them likewise. That changed their energies by 0.00 eV at +1, +0.06 eV at 0 and +0.08 eV at −1. In that cell they and the perfect crystal were last relaxed with four k-points in place of one, which by itself changed their energies by up to 0.03 eV. HSE06 wasn't run in that cell, and its energies at those charges are given the same changes. Any other charge takes the change of the nearest one that was repeated.", "As the Fermi level rises through the gap, the defect's charge goes from +1 to −1. (+1/−1) lies 1.02 eV above the valence-band top and 0.62 eV below the conduction-band bottom. It takes more than one electron at once (negative U), and there the charge 0 lies 0.19 eV higher.", "Counting from the valence-band top, the study from r²SCAN+rVV10's energies, in HSE06's gap of 1.62 eV on r²SCAN's structure, has (+1/−1) at 0.91 eV.", "At a charge of +1, it has 2 Ge at 2.03 to 2.14 Å, where S had 3 Ge at 2.43 Å (of which 1 Ge is now 3.56 Å away), and lies 0.6 Å off the site, and one Ge atom has moved 0.9 Å away from the defect's site. At a charge of −1, it has 1 Ge at 1.84 Å, where S had 3 Ge at 2.43 Å (of which 2 Ge are now 2.70 to 3.17 Å away), and lies 1.0 Å off the site, and one Ge atom has moved 0.8 Å towards the defect's site.", "The defect's own relaxation in HSE06 gained 0.02 eV at +1, 0.02 eV at 0 and 0.03 eV at −1.", "The following capture's numbers are only for information, and aren't settled, since one of its two states isn't counted as stable. At a charge of −1 the defect can capture a hole from the valence-band top, which frees 0.82 eV. The atoms then move, by 3.1 amu^½ Å in mass-weighted distance, and give 0.24 eV to phonons, so the emission peaks at 0.59 eV. Of that relaxation, 0.06 eV is the correction for the cell's size, mostly for the ions' polarisation beyond it. The motion and its forces are only those within the cell. By the forces that set off that motion, the phonons' mean energy is 22 meV, and so the Huang–Rhys factor is 11. That makes the band 0.17 eV wide at half its height in the cold, and 0.27 eV at 300 K. The two states' parabolas cross 0.37 eV up, which is the classical barrier to capture without light. Any error in HSE06's gap passes into these energies. This capture is at the level (0/−1), 0.82 eV above the valence-band top and 0.81 eV below the conduction-band bottom. That isn't among the levels above, since the state at a charge of 0 misses being stable by 0.19 eV where it comes nearest. In that state, with one unpaired electron and 61% of the atoms' spin on two Ge, it has 1 Ge at 1.85 Å, where S had 3 Ge at 2.43 Å (of which 2 Ge are now 2.76 to 2.97 Å away), and lies 1.0 Å off the site, and one Ge atom has moved 0.7 Å towards the defect's site."], "on DD-RSH-CAM": ["Our DFT code then relaxed the perfect cell and three of the defect's structures in DD-RSH-CAM, on the same lattice but without dispersion forces. The perfect cell's atoms moved by up to 0.01 Å, which gained 0.01 eV, and the defect's structures were given the same moves beforehand. The valence-band top and the gap of 1.57 eV are DD-RSH-CAM's by our DFT code for the crystal's own cell, whose atoms were relaxed likewise, but on a k-mesh and with its symmetry kept. That widened the gap by 0.01 eV. DD-RSH-CAM's share of exact exchange falls from 100% at short range to 9% at long range, which is the inverse of the crystal's electronic permittivity, and is half way between at 0.4 Å.", "At each structure's end our DFT code searched for a lower electronic state, with the net spin free. The atoms were held in that search, so it can miss a state that is lower only once they have moved. For the states that count it found none more than 0.03 eV lower.", "With r²SCAN+rVV10, VASP also relaxed the states that are stable or nearly so in a larger supercell, of 144 atoms whose images lie 15.3 Å apart, and corrected them likewise. That changed their energies by 0.00 eV at +1, +0.06 eV at 0 and +0.08 eV at −1. In that cell they and the perfect crystal were last relaxed with four k-points in place of one, which by itself changed their energies by up to 0.03 eV. DD-RSH-CAM wasn't run in that cell, and its energies at those charges are given the same changes. Any other charge takes the change of the nearest one that was repeated.", "As the Fermi level rises through the gap, the defect's charge goes from +1 to −1. (+1/−1) lies 0.97 eV above the valence-band top and 0.60 eV below the conduction-band bottom. It takes more than one electron at once (negative U), and there the charge 0 lies 0.17 eV higher.", "Counting from the valence-band top, the study from r²SCAN+rVV10's energies, in HSE06's gap of 1.6 eV, has (+1/−1) at 0.91 eV. That puts (+1/−1) 0.71 eV below HSE06's conduction-band bottom.", "At a charge of +1, it has 2 Ge at 1.99 to 2.12 Å, where S had 3 Ge at 2.43 Å (of which 1 Ge is now 3.62 Å away), and lies 0.6 Å off the site, and one Ge atom has moved 0.9 Å away from the defect's site. At a charge of −1, it has 1 Ge at 1.81 Å, where S had 3 Ge at 2.43 Å (of which 2 Ge are now 2.71 to 3.18 Å away), and lies 1.0 Å off the site, and one Ge atom has moved 0.8 Å towards the defect's site.", "The defect's own relaxation in DD-RSH-CAM gained 0.04 eV at +1, 0.03 eV at 0 and 0.05 eV at −1.", "The following capture's numbers are only for information, and aren't settled, since one of its two states isn't counted as stable. At a charge of −1 the defect can capture a hole from the valence-band top, which frees 0.80 eV. The atoms then move, by 3.1 amu^½ Å in mass-weighted distance, and give 0.22 eV to phonons, so the emission peaks at 0.58 eV. Of that relaxation, 0.06 eV is the correction for the cell's size, mostly for the ions' polarisation beyond it. The motion and its forces are only those within the cell. By the forces that set off that motion, the phonons' mean energy is 22 meV, and so the Huang–Rhys factor is 9.8. That makes the band 0.16 eV wide at half its height in the cold, and 0.26 eV at 300 K. The two states' parabolas cross 0.40 eV up, which is the classical barrier to capture without light. Any error in DD-RSH-CAM's gap passes into these energies. This capture is at the level (0/−1), 0.80 eV above the valence-band top and 0.77 eV below the conduction-band bottom. That isn't among the levels above, since the state at a charge of 0 misses being stable by 0.17 eV where it comes nearest. In that state, with one unpaired electron and 59% of the atoms' spin on two Ge, it has 1 Ge at 1.81 Å, where S had 3 Ge at 2.43 Å (of which 2 Ge are now 2.77 to 2.98 Å away), and lies 1.0 Å off the site, and one Ge atom has moved 0.7 Å towards the defect's site."]}, "run_times": ["HSE06 single point, with a search for lower states, in our DFT code, 2 runs (64 atoms): 658 to 1,441 s each on 8 vCPUs (Intel Xeon).", "HSE06 relaxation, with a search for lower states, in our DFT code, 4 runs (64 atoms): 276 to 1,870 s each on 8 vCPUs (AMD EPYC, Intel Xeon).", "HSE06 band edges of the host in our DFT code, 2 runs (16 atoms): 129 to 139 s each on 16 vCPUs (Intel Xeon).", "HSE06 relaxation of the host's own cell in our DFT code (16 atoms): 64 s on 8 vCPUs (Intel Xeon).", "DD-RSH-CAM single point, with a search for lower states, in our DFT code, 2 runs (64 atoms): 883 to 1,076 s each on 8 vCPUs (Intel Xeon).", "DD-RSH-CAM relaxation, with a search for lower states, in our DFT code, 4 runs (64 atoms): 763 to 1,615 s each on 8 vCPUs (AMD EPYC, Intel Xeon).", "DD-RSH-CAM band edges of the host in our DFT code, 2 runs (16 atoms): 126 to 151 s each on 16 vCPUs (Intel Xeon).", "DD-RSH-CAM relaxation of the host's own cell in our DFT code (16 atoms): 215 s on 8 vCPUs (Intel Xeon).", "HSE06 single point of a reference in our DFT code, 2 runs (2 to 32 atoms): 5 to 114 s each on 8 vCPUs (AMD EPYC).", "r²SCAN+rVV10 single point, with a search for lower states, in our DFT code, 3 runs (64 atoms): 63 to 66 s each on 8 vCPUs (AMD EPYC).", "r²SCAN+rVV10 single point of a reference in our DFT code, 2 runs (2 to 32 atoms): 4 to 9 s each on 8 vCPUs (AMD EPYC)."]}